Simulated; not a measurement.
{"formula": "Mg30MnFeO32", "space_group": "Pmmm", "property": "lattice thermal conductivity", "of": {"temperature_K": 600}, "method": {"name": "the phonons' Boltzmann equation with three-phonon, four-phonon and isotope scattering but none by spins, and wave-like tunnelling between branches, on forces from r²SCAN+U", "program": "The DFT code, phono3py 4.13 and FourPhonon 1.3, with our own scripts for the force constants", "known_error": "In our test of r²SCAN near 300 K on 44 crystals that are bonded in three dimensions, it lay typically 13% above single crystals' measured values and 50% above polycrystals', and one in ten was off by a factor of 2. None of those was a metal or a magnet, or held hydrogen."}, "notes": ["The conductivity is a mean over directions, for the perfect lattice as it is at 0 K, whether or not that survives to this temperature.", "The force constants were fitted to the forces in 36 randomly displaced supercells, with Born charges found by perturbation theory with PBEsol+U, on the crystal as relaxed in that, with a U of 3.5 eV on Fe and 3.9 eV on Mn.", "The forces are those of the ferrimagnetic state that was calculated, at 0 K. Heat that the spins carry is left out, and so is their scattering of phonons. That scattering would lower the lattice's part, above all where the spins are disordered. In our test at 300 K, MnF₂, MnO and MnTe, and NiO and Fe₂O₃ with a U, came out at 0.7 to 1.4 times their measured conductivities, but Cr₂O₃ at 3.4 times.", "The strongest bonds set the cubic forces' share, which says little of a loosely held atom.", "The carriers' medians are weighted by the heat that each mode carries, and that of the free path needn't be the product of the other two. These medians follow whichever modes still carry the heat, so more scattering can raise them.", "Branches are counted from the lowest at each wavevector.", "The phonons' mesh has 125 wavevectors, and a listed mode's share of the heat is that of all its equivalent wavevectors together. The modes nearest Γ also stand for the longer waves that the mesh misses, so their shares, and those of the lowest frequencies, depend on the mesh.", "Tunnelling between branches is in the conductivity, and is left out of the shares of the heat and of the medians.", "This cell is nearly made up of copies of a smaller one, whose branches it folds together, so tunnelling's share isn't settled. In our test, on structures that a learned potential relaxed and with its forces, practically pure MgO, Si and AlN in cells of 16 to 64 atoms got 11 to 25% less conductivity than in their own cells, and up to 22% of it counted as tunnelling, against under 1%.", "The crystal is taken as perfectly ordered, and any mixing of its elements on one kind of site, as in a solid solution, would usually lower the conductivity, and greatly if their masses differ widely.", "An element's sites are numbered in the order in which the structure lists them.", "The heat capacity and the diffusivity too are the vibrations' alone.", "Wavevectors q are in the reciprocal axes of the conventional cell.", "The remaining notes are on the crystal's structure and ground state.", "In our tests on oxides, the gap in r²SCAN with a U missed measured ones by 0.5 eV on average, and was about as often too wide as too narrow.", "r²SCAN+U can choose the wrong magnetic order, or give one to a crystal that really has none.", "With a U, an order of the d orbitals can distort a crystal far more than it really does."], "caution": "Some of these results are doubtful; see the notes after them.", "values": {"conductivity_W_per_m_K": 13, "conductivity_by_axis_W_per_m_K": {"a": 14, "b": 14, "c": 13}, "isotopically_pure_conductivity_W_per_m_K": 14, "conductivity_in_100_nm_grains_W_per_m_K": 8.3, "conductivity_by_axis_within_one_100_nm_grain_W_per_m_K": {"a": 8.5, "b": 8.2, "c": 8.1}, "frequency_below_which_heat_is_carried_in_100_nm_grains_cm-1": {"50%": 145, "90%": 396}, "percent_of_heat_by_the_lowest_three_branches_in_100_nm_grains": 49, "lattice_thermal_diffusivity_mm2_per_s": 3.3, "isochoric_heat_capacity_MJ_per_m3_K": 4.08, "heat_carriers": {"median_free_path_nm": 74, "median_speed_km_per_s": 6.1, "median_lifetime_ps": 13, "percent_of_heat_capacity_that_carries_half_the_heat": 0.18}, "frequency_below_which_heat_is_carried_cm-1": {"50%": 95, "90%": 324}, "percent_of_heat_by_frequency_cm-1": {"0 to 50": 25, "50 to 100": 29, "100 to 150": 21, "150 to 200": 5, "200 to 250": 3, "250 to 300": 4, "300 to 350": 5, "350 to 400": 2, "400 to 450": 1, "over 450": 4}, "percent_of_heat_by_branch": {"1": 21, "2": 42, "3": 9, "4": 4, "5": 2, "6": 1, "7 to 192": 21}, "modes_that_carry_the_most_heat": [{"branch": 2, "at": "q = (1/5, 0, 0)", "equivalent_wavevectors": 2, "frequency_cm-1": 50, "speed_km_per_s": 6.2, "lifetime_ps": 74, "percent_of_heat": 5.5}, {"branch": 1, "at": "q = (0, 1/5, 0)", "equivalent_wavevectors": 2, "frequency_cm-1": 49, "speed_km_per_s": 6.1, "lifetime_ps": 76, "percent_of_heat": 5.4}, {"branch": 2, "at": "q = (0, 1/5, 0)", "equivalent_wavevectors": 2, "frequency_cm-1": 50, "speed_km_per_s": 6.2, "lifetime_ps": 72, "percent_of_heat": 5.2}, {"branch": 2, "at": "q = (1/5, 1/5, 0)", "equivalent_wavevectors": 4, "frequency_cm-1": 70, "speed_km_per_s": 6.2, "lifetime_ps": 40, "percent_of_heat": 5.1}, {"branch": 2, "at": "q = (0, 0, 1/5)", "equivalent_wavevectors": 2, "frequency_cm-1": 50, "speed_km_per_s": 6.2, "lifetime_ps": 68, "percent_of_heat": 5.0}, {"branch": 1, "at": "q = (0, 0, 1/5)", "equivalent_wavevectors": 2, "frequency_cm-1": 50, "speed_km_per_s": 6.2, "lifetime_ps": 68, "percent_of_heat": 5.0}, {"branch": 1, "at": "q = (1/5, 0, 0)", "equivalent_wavevectors": 2, "frequency_cm-1": 49, "speed_km_per_s": 6.1, "lifetime_ps": 68, "percent_of_heat": 4.9}, {"branch": 2, "at": "q = (0, 1/5, 1/5)", "equivalent_wavevectors": 4, "frequency_cm-1": 70, "speed_km_per_s": 6.2, "lifetime_ps": 37, "percent_of_heat": 4.7}], "heat_capacity_weighted_anharmonic_linewidth_percent_of_frequency": 2.3, "cubic_forces_at_classical_thermal_displacements_percent_of_harmonic": 17, "four_phonon_percent_of_heat_carrying_phonons_scattering": 8, "tunnelling_percent_of_conductivity": null}, "structure": {"cell": {"a": 8.421, "b": 8.446, "c": 8.446}, "sites": [["Mg", "1a", 0, 0, 0], ["Mg", "1b", 0.5, 0, 0], ["Mg", "1c", 0, 0, 0.5], ["Mg", "1e", 0, 0.5, 0], ["Mg", "1f", 0.5, 0.5, 0], ["Mg", "1h", 0.5, 0.5, 0.5], ["Mg", "4u", 0, 0.2502, 0.2501], ["Mg", "4v", 0.5, 0.251, 0.249], ["Mg", "4w", 0.2488, 0, 0.2488], ["Mg", "4x", 0.2499, 0.5, 0.2486], ["Mg", "4y", 0.2497, 0.2499, 0], ["Mg", "4z", 0.249, 0.2496, 0.5], ["Mn", "1d", 0.5, 0, 0.5], ["Fe", "1g", 0, 0.5, 0.5], ["O", "2i", 0.2495, 0, 0], ["O", "2j", 0.2445, 0, 0.5], ["O", "2k", 0.2508, 0.5, 0], ["O", "2l", 0.2493, 0.5, 0.5], ["O", "2m", 0, 0.2494, 0], ["O", "2n", 0, 0.244, 0.5], ["O", "2o", 0.5, 0.2509, 0], ["O", "2p", 0.5, 0.2571, 0.5], ["O", "2q", 0, 0, 0.2483], ["O", "2r", 0, 0.5, 0.2431], ["O", "2s", 0.5, 0, 0.2434], ["O", "2t", 0.5, 0.5, 0.2496], ["O", "8A", 0.2502, 0.2501, 0.2505]], "relaxed_in": "r²SCAN+U (U = 1.7 eV on Mn and 2.5 eV on Fe)", "starting_structure": "a calculated one from the Materials Project"}, "ground_state": {"method": "r²SCAN+U", "program": "dft", "energy_above_hull_meV_per_atom": 7, "magnetic_order": "ferrimagnetic", "kind_of_order_is_decided_in_this_method": false}, "notes_on_the_results": {"notes": ["Those differ slightly, which adds to the error of any difference between the runs, and can by itself fail a check.", "The conductivity would be 9% higher without four-phonon scattering, and unchanged in the relaxation-time approximation.", "Our own correction for the longest sound waves, which phono3py's mesh samples poorly, gives 17% of the conductivity.", "The grains' walls are taken to scatter every phonon. The conductivity in grains includes 2.8 W/(m K) of tunnelling, which was calculated again with the walls' scattering added to the modes' widths. The values by axis within one grain include tunnelling.", "Tunnelling isn't calculated again for the mean values without four-phonon scattering and with one isotope of each element, but is held at 2.8 W/(m K).", "By the fitted force constants, the lowest optical mode at Γ is 178 cm⁻¹, moving the atoms mostly along c, with 42% of its kinetic energy on Mn, 27% on Fe, 18% on Mg and 12% on O; and the lowest mode of the waves that double the cell, at q = (0, 1/2, 0), is 116 cm⁻¹, moving the atoms mostly along a, with 52% of its kinetic energy on Mg (14% on Mg9), 34% on O and 14% on Mn. A mode can be low because its atoms are heavy, so these shares needn't show which atom is held most loosely.", "A separate calculation of its harmonic spectrum, by frozen waves, found no imaginary mode at its own wavevectors.", "The remaining notes are on the crystal's structure and ground state.", "The crystal's structure is within 0.1 Å of space group P4/mmm.", "The crystal's relaxation began in space group P4/mmm with 64 atoms in the primitive cell, and didn't keep that symmetry.", "The lowest calculated mixture of competing phases rests on the fitted energy of Fe, with which that metal's compounds are usually off by 0.1 eV for each of its atoms, and seldom by over 0.3. Alloys and other metal-rich compounds of Fe are left out in r²SCAN+U, and one of them might lower the mixture.", "The magnetic order is undecided, since the lowest states are too close to rank with confidence."]}, "run_times": {"this_property": ["Drawing of randomly displaced supercells: 9 s on 4 vCPUs (AMD EPYC).", "r²SCAN+U single point, with its SCF unconverged (320 atoms, 1 k-point, spin-polarised): 43 min on 16 vCPUs (Intel Xeon).", "r²SCAN+U single point (320 atoms, 1 k-point, spin-polarised): 50 min on 32 vCPUs (Intel Xeon).", "r²SCAN+U single point, 39 runs (spin-polarised): from 80 s (192 atoms, 1 k-point) to 41 min (320 atoms, 4 k-points) on 16 vCPUs (Intel Xeon), summing to 5.2 h.", "PBEsol+U single point, 2 runs (64 atoms, 3×3×3 k-mesh, spin-polarised): 12 to 16 s each on 16 vCPUs.", "PBEsol+U search for the lowest filling of the orbitals (64 atoms, 4 k-points, spin-polarised, light settings): 98 s on 16 vCPUs (Intel Xeon).", "PBEsol+U relaxation, 2 runs (64 atoms, spin-polarised): 87 s (3×3×3 k-mesh, 6 steps) and 2.0 min (96 k-points, 2 steps) on 16 vCPUs (Intel Xeon).", "PBEsol+U single point with band energies, 2 runs (64 atoms, 96 k-points, spin-polarised): 76 s (bands at 42 k-points) and 96 s (bands at 12 k-points) on 16 vCPUs (Intel Xeon).", "PBEsol+U DFPT permittivity and Born charges with their ground state (64 atoms, 36 k-points, further k-points of its own for the field's response, spin-polarised): 21 min on 16 vCPUs (Intel Xeon).", "phono3py and FourPhonon, phonon Boltzmann transport with three-phonon scattering and randomly sampled four-phonon processes, after a fit of force constants to given forces (64 atoms, 125 three-phonon q-points): 26 min on 16 vCPUs (AMD EPYC).", "Together these used 137 vCPU-hours."]}}